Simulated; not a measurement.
{"formula": "Ti3Ir4In", "space_group": "P4/mmm", "property": "electric field gradients and quadrupole couplings", "method": {"name": "r²SCAN", "program": "dft", "known_error": "These runs use's own PAW data, which differ from the ground state's."}, "notes": ["The gradients are for atoms at rest. Vzz is the tensor's principal value of largest size. A coupling is the size of eQVzz/h, for the isotope's tabulated quadrupole moment Q (Stone, IAEA, INDC(NDS)-0833, 2021). A site's number counts its element's sites in the structure's order.", "Spin–orbit coupling is left out, which can move the gradients at and beside Ir and In. In our tests it moved some heavy elements' by next to nothing, and Bi's in Bi₂Se₃ by over half."], "caution": "Some of these results are doubtful; see the notes after them.", "values": {"sites": {"Ti1": {"Vzz_1e21_V_per_m2": -1.04, "asymmetry": 0.0, "isotope": "49Ti", "quadrupole_coupling_size_MHz": 6.19, "highest_NQR_line_MHz": 1.33}, "Ti2": {"Vzz_1e21_V_per_m2": -1.59, "asymmetry": 0.0, "isotope": "49Ti", "quadrupole_coupling_size_MHz": 9.52, "highest_NQR_line_MHz": 2.04}, "Ti3": {"Vzz_1e21_V_per_m2": 1.03, "asymmetry": 0.0, "isotope": "49Ti", "quadrupole_coupling_size_MHz": 6.17, "highest_NQR_line_MHz": 1.32}, "Ir": {"Vzz_1e21_V_per_m2": 8.67, "asymmetry": 0.93, "Vzz_axis": "along c", "isotope": "191Ir", "quadrupole_coupling_size_MHz": 171, "highest_NQR_line_MHz": 97.1}, "In": {"Vzz_1e21_V_per_m2": 2.81, "asymmetry": 0.0, "isotope": "115In", "quadrupole_coupling_size_MHz": 52.4, "highest_NQR_line_MHz": 8.73}}}, "structure": {"cell": {"a": 4.147, "c": 7.123}, "sites": [["Ti", "1a", 0, 0, 0], ["Ti", "1b", 0, 0, 0.5], ["Ti", "1c", 0.5, 0.5, 0], ["Ir", "4i", 0, 0.5, 0.2402], ["In", "1d", 0.5, 0.5, 0.5]], "relaxed_in": "r²SCAN", "starting_structure": "a calculated one from the Alexandria database"}, "ground_state": {"method": "r²SCAN", "program": "dft", "energy_above_hull_meV_per_atom": 38, "magnetic_order": "none"}, "notes_on_the_results": {"notes": ["By Löwdin's projections in the DFT code, Ir's d orbitals hold 8.04 electrons, and dxy + dx²−y² − (dxz + dyz)/2 − dz² is −0.10, with z along the axis of Vzz. These counts move charge from anions to cations, so they compare only between sites with like neighbours, and to about 0.03 electron. A positive imbalance makes Vzz more positive, but uneven p orbitals, which aren't counted, often outweigh it.", "The gradient at Ir is less sure than the known error says.", "At Ti1, Ti2, Ti3 and In, a coarser mesh of k-points may change the gradient by up to a quarter, or by 0.04 × 10²¹ V/m² where it is small.", "Where the asymmetry is near 1, Vzz's sign and axis say little."]}, "run_times": {"this_property": ["r²SCAN single point with electric field gradients (8 atoms, 3,136 k-points): 74 s on 4 vCPUs (Intel Xeon).", "r²SCAN single point with electric field gradients on a coarser k-mesh as a check (8 atoms, 1,452 k-points): 20 s on 4 vCPUs (Intel Xeon).", "r²SCAN single point (8 atoms, 720 k-points): 22 s on 4 vCPUs (AMD EPYC).", "Together these used 7.7 vCPU-minutes."]}}